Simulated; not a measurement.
{"material": "Ruddlesden–Popper Ba₃Ti₂O₇, as a (001) film at 0% biaxial strain", "wanted": "its permittivity, soft modes and gap, as a capacitor's dielectric", "series": ["Ruddlesden–Popper A₃Ti₂O₇, as a (001) film at 0% biaxial strain: A changes", "Ruddlesden–Popper Baₙ₊₁TiₙO₃ₙ₊₁, as a (001) film at 0% biaxial strain: n changes", "Ruddlesden–Popper Ba₃Ti₂O₇, as a (001) film under biaxial strain: the strain changes", "Ruddlesden–Popper Ba₃M₂O₇, as a (001) film at 0% biaxial strain: M changes"], "method": "Plane-wave PAW DFT in VASP 6.6.1 (a patched build, r10), at 0 K and without spin, in a neutral periodic cell, Ba₆Ti₄O₁₄. It has a cutoff of 600 eV, mostly the GW potentials, a correction for Pulay stress, and 16 k-points, moved a quarter of a step off Γ. The learned potential PET-MAD searched for distortions from 33 shaken starts, and PBEsol relaxed its lowest 3 minima and went on from the lowest. Each functional relaxed the atoms and the lattice itself, and went on downhill wherever a vibration at Γ was unstable, alone or with a strain, whose stiffness was taken from the learned potential. So only distortions with this cell's period were tried. The film is a bulk cell with no surfaces, which can stretch and shear out of its plane. Its strain is counted from the stress-free cell's lattice in the same functional, made tetragonal at its own volume, and is positive in tension. Force constants are by central differences: along all 69 directions in PBEsol, and along the soft and polar ones (10 in r²SCAN+rVV10 and 12 in the LDA) in the others, with PBEsol's between the rest. Optical permittivities and Born charges are by perturbation theory, which VASP doesn't have for meta-GGAs. So each permittivity that is labelled r²SCAN+rVV10 has that functional's structure and forces, but PBEsol's optical part and Born charges on that structure. For fields of 1 MV/cm, the atoms are relaxed at fixed strain under the field's forces on their zero-field Born charges, with the symmetry that the field leaves. Gaps are on a finer mesh through Γ. A hybrid's is for the r²SCAN+rVV10 structure, as PBEsol's gap there plus the hybrid's change from it on a coarse mesh. The dielectric-dependent hybrid is PBE0 with its share of exact exchange set to 1 over PBEsol's mean optical permittivity there.", "definitions": "Permittivities are relative and at fixed strain, for one domain with classical ions at 0 K, and have no part from moving walls, hopping defects or carriers. a, b and c are the conventional axes of the ideal Ruddlesden–Popper structure, as this cell deforms them. Where it shears them, values along a, b and c are along the three perpendicular directions that lie nearest to them. A mean is a third of the trace. A numerical range is for every force constant being 0.1 eV/Å² stiffer or softer, and a permittivity is given as over a value where a direction that carries a dipole is too flat to resolve. The permittivity between two fields is the change in electric displacement over the change in field, each applied to the relaxed cell. An axis's soft mode is the lowest transverse vibration that gives at least a tenth of the ions' permittivity along it, or else the one that gives most. Where several give about a tenth, a slight change in the forces can change which that is. Even with no strain, a film's plane can split equal vibrations, and so their share. Vibrations within 5 per cm of each other count as one. A negative frequency is an imaginary one. A polar distortion is one that allows a polarisation which the ions on their ideal sites wouldn't, and may be only a dopant's off-centring. Shifts are from the nearest ideal sites, less the anions' mean shift. Their polarisation has no part from the electrons, and includes that of the atoms that move around a dopant or vacancy, which isn't ferroelectricity. Space groups hold within 0.012 Å, and coordinations are Hoppe's effective ones. A cell's framework is the bonds of the cations on Ti's sites, up to 1.3 times each one's mean length. The cell counts as its phase while it keeps most of the ideal framework's bonds, gains few others, and keeps roughly its shape, so it may be tilted, distorted, or rebuilt around a dopant.", "known_errors": ["Against measurements, where the first method is judged by marks that were set beforehand. In these checks alone, a cell with any polar distortion counts as having a 1/ε of 0, since none of the measured crystals is ferroelectric.", "1/ε of titanates and KTaO₃ at room temperature, in r²SCAN+rVV10, PBEsol and the LDA: 5 values are off by a mean 46%, 61% and 32%, or with signs −43%, −61% and −12% (mark 20%). That misses. Scored again afterwards, with each polar cell's own permittivity: 5 values are off by a mean 36%, 42% and 32%, or with signs −33%, −41% and −12%.", "1/ε of rutile, titanates and BaZrO₃ under 50 K, in r²SCAN+rVV10, PBEsol and the LDA: 6 values are off by a mean 32%, 49% and 31%, or with signs −27%, −49% and −2.7% (mark 20%). That misses.", "1/ε between undoped oxides or their axes, in r²SCAN+rVV10, PBEsol and the LDA: 20 changes are off by 23%, 24% and 26% of their mean size (mark 50%); the sign is right in 20, 20 and 20 of 20 (mark 80%). That passes. Scored again afterwards, with each polar cell's own permittivity: 20 changes are off by 24%, 26% and 26% of their mean size; the sign is right in 20, 19 and 20 of 20.", "Whether a crystal, alloy or strained film is ferroelectric when cold, in r²SCAN+rVV10, PBEsol and the LDA: it's right in 17, 15 and 17 of 19 (mark 80%). That passes.", "Anatase's soft mode under strain, with no measurement on strained rutile, in r²SCAN+rVV10, PBEsol and the LDA: 3 changes are off by 113%, 121% and 62% of their mean size (mark 50%); the sign is right in 3, 3 and 3 of 3 (mark 100%). That misses.", "SrTiO₃'s permittivity between ±1 MV/cm at room temperature, from a fit that is probably extrapolated, and which of two directions in rutile a field lowers more, in r²SCAN+rVV10, PBEsol and the LDA: 1 value is off by 39%, 54% and 17%, or with signs 39%, 54% and 17% (mark 30%); the sign is right in 1, 1 and 1 of 1 (mark 100%). That misses.", "Undoped oxides' soft modes at room temperature, in r²SCAN+rVV10, PBEsol and the LDA: 11 values are off by a mean 17%, 27% and 15%, or with signs −14%, −27% and −9% (mark 15%). That misses.", "Lattice constants from rutile to RuO₂, IrO₂ and SnO₂, in r²SCAN+rVV10, PBEsol and the LDA: 6 changes are off by 10%, 17% and 16% of their mean size (mark 20%); the sign is right in 6, 6 and 6 of 6 (mark 100%). That passes.", "Undoped oxides' lattice constants at room temperature, in r²SCAN+rVV10, PBEsol and the LDA: 12 values are off by a mean 0.2%, 0.3% and 1.2%, or with signs −0.2%, −0.3% and −1.2% (mark 0.5%). That passes.", "Undoped oxides' optical permittivity, which for the first method is PBEsol's on its structure, in r²SCAN+rVV10, PBEsol and the LDA: 7 values are off by a mean 15%, 16% and 15%, or with signs 15%, 16% and 15% (mark 10%). That misses.", "Undoped oxides' gaps, mostly optical ones, in HSE06, the dielectric-dependent hybrid, r²SCAN+rVV10, PBEsol and the LDA: 18 values are off by a mean 8%, 6%, 29%, 42% and 40%, or with signs −2.6%, 3.0%, −29%, −42% and −40% (mark 10%); 11 changes are off by 38%, 20%, 38%, 48% and 43% of their mean size (mark 50%); the sign is right in 10, 11, 10, 9 and 10 of 11 (mark 80%). That passes.", "A ferroelectric cell's permittivity is that of one frozen domain. So a dopant or strain that makes it more polar can lower it here, and yet raise it at room temperature, by bringing the Curie point nearer. No such permittivity has a check against measurements.", "A finer k-mesh moved a soft mode's force constant by up to 0.1 eV/Å² in rutile, anatase and SrTiO₃, which is about 3% of a permittivity of 100, and 30% of one of 1,000. Equivalent axes can differ by as much. Four cases were repeated whole on finer meshes, which moved their gaps by under 1%.", "In the first 63 repeats in Quantum ESPRESSO, with other potentials, PBEsol's 1/ε differed by a median 3%. Soft crystals differed more: KTaO₃'s permittivity was about 330 here and 2,500 there, and BaO's 109 and 75.", "The learned potential slightly favours polar forms. Of the first 135 cells that were searched again from another seed, two ended lower, by 1 and 4 meV per formula unit. "], "doubts": ["Some of these results are doubtful; see the notes after them."], "static_permittivity_normal_to_the_film": {"r²SCAN+rVV10": 27.6, "PBEsol": 28.7, "LDA": 27.4}, "static_permittivity_along_a_b_c": {"r²SCAN+rVV10": [58.2, 58.2, 27.6], "PBEsol": [71.9, 71.9, 28.7], "LDA": [255, 255, 27.4]}, "mean_static_permittivity": {"r²SCAN+rVV10": 48.0, "PBEsol": 57.5, "LDA": 179}, "principal_static_permittivities": {"r²SCAN+rVV10": [27.6, 44.2, 72.2], "PBEsol": [28.7, 55.3, 88.6], "LDA": [27.4, 196, 314]}, "optical_permittivity_along_a_b_c": {"PBEsol on the r²SCAN+rVV10 structure": [5.49, 5.49, 5.4], "PBEsol": [5.53, 5.53, 5.42], "LDA": [5.75, 5.75, 5.5]}, "normal to the film": {"static_permittivity's_numerical_range": {"r²SCAN+rVV10": [27.3, 27.9], "PBEsol": [28.3, 29.1], "LDA": [27.1, 27.7]}, "permittivity_between_fields_of_±1_MV_per_cm": {"r²SCAN+rVV10": 27.6, "PBEsol": 28.7, "LDA": 27.4}, "polarisation_gained_in_each_field_uC_per_cm2": {"r²SCAN+rVV10": [2.35, 2.35], "PBEsol": [2.45, 2.45], "LDA": [2.34, 2.34]}, "energy_stored_in_each_field_J_per_cm3": {"r²SCAN+rVV10": [1.18, 1.18], "PBEsol": [1.23, 1.23], "LDA": [1.17, 1.17]}}, "soft_mode_along_a_b_c_per_cm": {"r²SCAN+rVV10": [160, 160, 140], "PBEsol": [144, 144, 136], "LDA": [80, 80, 187]}, "its_share_of_the_ions'_permittivity": {"r²SCAN+rVV10": [0.49, 0.49, 0.12], "PBEsol": [0.53, 0.53, 0.1], "LDA": [0.58, 0.58, 0.31]}, "the_cell's_lowest_and_highest_optical_vibration_per_cm": {"PBEsol": [76, 741]}, "gap_eV": {"r²SCAN+rVV10": 2.65, "PBEsol": 2.21, "LDA": 1.99, "HSE06": 3.77, "dielectric-dependent hybrid": 3.9}, "dielectric-dependent_hybrid's_share_of_exact_exchange": 0.183, "space_group": {"r²SCAN+rVV10": "Fmm2, with a polar distortion", "PBEsol": "Fmm2, with a polar distortion", "LDA": "Fmm2, with a polar distortion"}, "a_b_c_A": {"r²SCAN+rVV10": [4.01, 4.01, 21.197], "PBEsol": [3.995, 3.995, 21.102], "LDA": [3.947, 3.947, 20.956]}, "angles_deg": {"r²SCAN+rVV10": [90.0, 90.0, 90.0], "PBEsol": [90.0, 90.0, 90.0], "LDA": [90.0, 90.0, 90.0]}, "volume_per_formula_unit_A3": {"r²SCAN+rVV10": 170.44, "PBEsol": 168.36, "LDA": 163.25}, "mean_polar_shift_of_Ti_along_a_b_c_A": {"r²SCAN+rVV10": [-0.089, -0.089, 0.0], "PBEsol": [-0.082, -0.082, 0.0], "LDA": [-0.039, -0.039, 0.0]}, "polarisation_of_the_ions'_shifts_by_formal_charges_uC_per_cm2": {"r²SCAN+rVV10": 13.1, "PBEsol": 12.4, "LDA": 6.1}, "mean_angle_at_the_anions_that_join_octahedra_deg": {"r²SCAN+rVV10": 175.1, "PBEsol": 175.4, "LDA": 177.6}, "as_a_film": {"normal_along_a_b_c": [0.0, 0.0, 1.0], "mean_stress_in_the_plane_GPa": {"r²SCAN+rVV10": 0.0, "PBEsol": 0.0, "LDA": 0.0}, "energy_over_the_stress-free_cell_meV_per_formula_unit": {"r²SCAN+rVV10": 0.3, "PBEsol": 0.1, "LDA": 0.0}}, "what_explains_them_in_r²SCAN+rVV10": {"by_element": {"Ba": {"mean_bond_A": 2.802, "shortest_bond_A": 2.736, "coordination": 9.9, "largest_shift_A": 0.07, "mean_PBEsol_born_charge_along_a_b_c_e": [2.73, 2.73, 2.85]}, "Ti": {"mean_bond_A": 1.972, "shortest_bond_A": 1.9, "coordination": 5.6, "largest_shift_A": 0.13, "mean_PBEsol_born_charge_along_a_b_c_e": [6.27, 6.27, 5.56]}, "O": {"largest_shift_A": 0.1, "mean_PBEsol_born_charge_along_a_b_c_e": [-2.96, -2.96, -2.81]}}, "framework's_bonds": {"ideal": 24, "lost": 0, "new": 0}, "valence_edge": {"over_the_mean_potential_at_the_oxygen_cores_eV": 121.88, "elements'_shares": {"O": 0.98}}, "conduction_edge": {"over_the_mean_potential_at_the_oxygen_cores_eV": 124.53, "elements'_shares": {"Ti": 0.9, "O": 0.08}}}, "changes": {"from": "Ruddlesden–Popper Ba₃Ti₂O₇, stress-free", "1000 over the mean static permittivity": {"r²SCAN+rVV10": -0.3, "PBEsol": -0.3, "LDA": 0.0, "methods_agree_on_the_sign": "too close to tell"}, "the gap, in eV": {"r²SCAN+rVV10": 0.0, "PBEsol": 0.0, "LDA": 0.0, "HSE06": -0.01, "dielectric-dependent hybrid": -0.01, "methods_agree_on_the_sign": "too close to tell"}}, "r²SCAN+rVV10_structure": {"cell_A": [[4.01, 4.01, 0.0], [4.01, -4.01, 0.0], [-2.005, -2.005, -10.599]], "fractional_positions": {"Ba": "0.1794 0.5000 0.3677; 0.9945 0.5000 0.0000; 0.6794 0.0000 0.3677; 0.3117 0.0000 0.6323; 0.4945 0.0000 0.0000; 0.8117 0.5000 0.6323", "Ti": "0.3893 0.5000 0.8099; 0.0794 0.0000 0.1901; 0.8893 0.0000 0.8099; 0.5794 0.5000 0.1901", "O": "0.1626 0.2538 0.8109; 0.1626 0.7462 0.8109; 0.3192 0.5000 0.6272; 0.3516 0.2538 0.1891; 0.6626 0.2462 0.8109; 0.1920 0.0000 0.3728; 0.8192 0.0000 0.6272; 0.0061 0.0000 0.0000; 0.3516 0.7462 0.1891; 0.6626 0.7538 0.8109; 0.8516 0.7538 0.1891; 0.8516 0.2462 0.1891; 0.6920 0.5000 0.3728; 0.5061 0.5000 0.0000"}}, "notes_on_the_results": {"doubts": ["The functionals differ more than twofold on the polarisation of its ions' shifts, so their static permittivities are for different states.", "In r²SCAN+rVV10, PBEsol and the LDA the cell is polar, so its permittivity may be a frozen ferroelectric's, and far from that at room temperature."]}, "run_times": ["a search with the learned potential PET-MAD, 2 runs (24 atoms): 77 to 84 s each on 16 vCPUs (AMD EPYC).", "PBEsol relaxation in VASP, 8 runs (24 atoms): 264 to 583 s each on 16 vCPUs (AMD EPYC).", "PBEsol forces on displaced atoms in VASP, 6 runs (24 atoms): 857 to 1,192 s each on 16 vCPUs (AMD EPYC, Intel Xeon).", "r²SCAN+rVV10 relaxation in VASP, 2 runs (24 atoms): 1,098 to 1,103 s each on 16 vCPUs (AMD EPYC).", "PBEsol permittivity and Born charges by perturbation theory in VASP, 3 runs (24 atoms): 1,006 to 1,704 s each on 16 vCPUs (AMD EPYC).", "r²SCAN+rVV10 forces on displaced atoms in VASP, 6 runs (24 atoms): 801 to 1,088 s each on 16 vCPUs (AMD EPYC).", "r²SCAN+rVV10 relaxation under constant forces in VASP (24 atoms): 1,775 s on 16 vCPUs (Intel Xeon).", "r²SCAN+rVV10 levels on a fine mesh in VASP (24 atoms): 419 s on 16 vCPUs (AMD EPYC).", "PBEsol relaxation under constant forces in VASP (24 atoms): 339 s on 16 vCPUs (AMD EPYC).", "PBEsol levels on a fine mesh in VASP, 3 runs (24 atoms): 158 to 213 s each on 16 vCPUs (AMD EPYC).", "LDA relaxation in VASP, 2 runs (24 atoms): 607 to 610 s each on 16 vCPUs (AMD EPYC).", "LDA forces on displaced atoms in VASP, 4 runs (24 atoms): 585 to 1,048 s each on 16 vCPUs (AMD EPYC).", "LDA permittivity and Born charges by perturbation theory in VASP (24 atoms): 1,206 s on 16 vCPUs (AMD EPYC).", "LDA relaxation under constant forces in VASP (24 atoms): 305 s on 16 vCPUs (AMD EPYC).", "LDA levels on a fine mesh in VASP (24 atoms): 267 s on 16 vCPUs (AMD EPYC).", "HSE06 single point in VASP, 2 runs (24 atoms): 621 to 720 s each on 32 vCPUs (AMD EPYC).", "dielectric-dependent hybrid single point in VASP (24 atoms): 456 s on 32 vCPUs (AMD EPYC)."]}